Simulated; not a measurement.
{"material": "amorphous Ge₂₅Si₂₂Se₅₃", "nominal_atomic_percent": {"Ge": 25.0, "Se": 53.0, "Si": 22.0}, "how_its_cells_were_made": "A learned potential (a NEP) cooled 6 melts of about 100 atoms (starting temperature 1200 K) at 0.7 K/ps, under 0.3 GPa, and another, PET-MAD, annealed them. VASP, in r²SCAN+rVV10 without spin, then relaxed each glass's atoms and volume at 0 K. The melts were cooled under a load, which was chosen to bring six trial glasses near their measured densities. So fast a quench leaves more disorder than a real glass has, and the composition may really crystallise or unmix.", "cell": "Number 2 of 6. One cell's values scatter about the glass's.", "atoms_in_the_cell": {"Ge": 25, "Se": 53, "Si": 22}, "structure": {"method": "A learned potential's quench, last relaxed in r²SCAN+rVV10 by our DFT code.", "cubic_cell_side_angstrom": 13.955, "positions_angstrom": {"Ge": [[13.42, 1.51, 12.16], [11.76, 0.37, 1.86], [13.42, 11.45, 9.16], [7.95, 5.0, 6.76], [5.63, 5.05, 10.39], [11.7, 5.37, 7.93], [11.6, 3.84, 9.89], [13.5, 0.03, 8.52], [8.76, 9.7, 12.4], [7.79, 4.18, 9.33], [8.01, 13.62, 10.86], [9.28, 6.7, 11.15], [5.65, 6.44, 12.48], [9.45, 4.18, 11.14], [0.79, 13.79, 13.81], [12.16, 1.43, 10.03], [8.54, 7.8, 2.65], [10.29, 13.66, 9.72], [10.19, 9.48, 9.85], [1.45, 5.65, 11.5], [0.95, 13.68, 3.64], [11.44, 6.78, 12.4], [1.65, 3.18, 11.86], [10.04, 8.15, 5.99], [13.01, 5.56, 11.01]], "Se": [[11.46, 9.82, 6.96], [8.31, 5.47, 3.81], [1.68, 3.05, 4.32], [5.37, 4.92, 0.33], [12.48, 8.96, 12.45], [7.78, 1.09, 5.53], [10.08, 3.68, 6.34], [5.82, 12.95, 7.93], [8.29, 10.61, 8.66], [1.01, 3.95, 7.9], [3.0, 8.86, 3.75], [11.6, 6.93, 4.64], [7.82, 1.76, 9.08], [5.65, 2.53, 2.82], [1.65, 8.91, 9.31], [4.23, 13.12, 11.68], [6.18, 1.41, 13.21], [3.62, 9.92, 13.25], [11.89, 3.64, 3.27], [10.5, 13.39, 7.28], [1.68, 11.83, 2.04], [2.58, 2.61, 0.08], [4.69, 2.54, 7.12], [3.0, 10.97, 6.76], [0.66, 12.04, 11.31], [6.24, 8.46, 5.96], [7.74, 13.74, 2.2], [9.49, 0.35, 12.82], [11.21, 6.6, 0.83], [7.05, 11.41, 12.92], [4.1, 5.69, 4.65], [8.88, 3.33, 1.0], [12.73, 7.19, 9.28], [9.53, 6.73, 7.85], [8.65, 11.27, 4.94], [12.49, 12.5, 0.12], [12.04, 3.02, 13.53], [0.68, 6.05, 2.83], [6.12, 7.97, 2.18], [5.26, 9.89, 9.86], [2.03, 0.57, 9.21], [13.31, 0.97, 6.3], [11.38, 11.67, 10.61], [4.18, 3.07, 10.93], [1.97, 6.79, 13.56], [9.69, 10.21, 0.65], [12.98, 9.29, 2.26], [12.53, 12.62, 3.76], [4.69, 12.96, 4.19], [7.83, 7.33, 13.11], [0.11, 1.34, 1.84], [0.97, 7.24, 6.35], [4.39, 6.31, 8.77]], "Si": [[7.19, 1.82, 1.26], [4.63, 3.07, 13.2], [13.81, 4.46, 4.24], [6.36, 0.58, 3.83], [2.58, 12.47, 10.28], [2.91, 7.22, 10.26], [4.11, 12.95, 6.42], [6.45, 1.1, 7.37], [9.82, 2.6, 12.96], [13.68, 5.32, 6.46], [1.21, 2.25, 6.39], [5.08, 10.99, 11.87], [10.4, 4.97, 4.47], [3.65, 7.81, 12.4], [9.67, 11.29, 7.0], [13.42, 11.49, 1.98], [3.21, 10.57, 9.04], [11.55, 8.84, 0.55], [5.0, 7.76, 4.12], [2.14, 6.86, 4.41], [8.14, 9.02, 4.78], [3.03, 0.97, 7.1]]}}, "density": {"method": "The volume that VASP's r²SCAN+rVV10 gave after the learned potential's quench.", "known_error": "It was about 4% under the measured density in 32 chalcogenide glasses and films.", "g_per_cm3": 4.04}, "thermal_conductivity": {"method": "Calculated by the harmonic theory of Allen and Feldman, in r²SCAN+rVV10 without spin, by our plane-wave PAW DFT code. That relaxed the cell's atoms again at its volume, to 0.003 eV/Å, and found its force constants by perturbation theory, at 300 eV and Γ. They were interpolated to 4×4×4 wavevectors, with the long-ranged forces of the Born charges. A mode's diffusivity sums its couplings to the others by the heat flux, and we gave that sum's delta function a Gaussian's standard deviation of 0.49 meV, which is four spacings of the lower half of the modes. The modes have Bose–Einstein statistics, and the structure is frozen at every temperature. Anharmonicity, the long free paths of sound waves, any electrons' heat and a film's interfaces are left out.", "known_error": "It usually reads low, and it failed its check on changes. For about 35 chalcogenide glasses and films at room temperature, it gave a median of about 0.75 of the measured value, and 0.6 to 1.15 for eight in ten. Most bulk selenides read about 0.7, as did Ge₂Sb₂Te₅, the best-measured film, while one laboratory's films and two Te-rich glasses mostly read high. It followed the changes among bulk Ge–Ga–Se glasses, but among like tellurides it did worse than assuming none. Other temperatures are unchecked, and many such glasses soften or crystallise below 600 K.", "at_300_k_w_per_m_k": 0.178, "along_x_y_and_z_at_300_k_w_per_m_k": [0.206, 0.179, 0.149], "by_temperature_w_per_m_k": {"100 K": 0.154, "150 K": 0.167, "200 K": 0.173, "250 K": 0.176, "300 K": 0.178, "400 K": 0.18, "500 K": 0.181, "600 K": 0.182}}, "dielectric_response": {"method": "Perturbation theory in r²SCAN+rVV10 by our DFT code, on one shifted k-point, with the ions' part from the harmonic modes at Γ. One soft mode can dominate that part in a cell.", "known_error": "These weren't checked against measurements, and defect levels in a quenched cell's gap can inflate them. In 99 chalcogenide cells the electronic constant was a median 6% above that of a method in VASP, and the static one 9%.", "electronic_dielectric_constant": 7.83, "static_dielectric_constant": 12.4, "mean_born_charges_e": {"Ge": 1.34, "Se": -1.53, "Si": 2.16}}, "run_times": ["r²SCAN+rVV10 relaxation, perturbation theory with a field and Allen–Feldman sums in our DFT code (100 atoms): 2,533 s on 16 vCPUs (Intel Xeon)."]}